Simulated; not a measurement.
{"formula": "C13H12ClNO2", "space_group": "P-1", "property": "orbital make-up of the electronic states", "method": {"name": "r²SCAN+rVV10, with Löwdin's projections of the states", "program": "our DFT code", "known_error": "In our tests on 61 crystals, our DFT code and VASP agreed within 0.05 eV on a centre and 1 point on a share nine times in ten, but another choice of orbitals often changes a share by 10 to 60% of itself, and typically moves a centre by 0.1 eV, or by 0.3 for an early metal's d and 0.7 for a metal's p."}, "notes": ["Our DFT code projects the states on free atoms' orbitals, made orthogonal by Löwdin's method, and our own script averages over energy, so counts and shares are approximate.", "A shell's centre is the mean energy of the middle 80% of its filled states, over all its element's atoms, and its marks are the means around their 10% and 90% points. Its count includes its share of the bonds, so a formally empty shell has one too.", "What a shell has below the lowest energy that is counted, as in the 2s bands of N, O and F, is left out, so its count can be short.", "Energies are from the valence-band top, and states are counted down to −12 eV. A shell may have gaps between its marks, so its centre is a mean and needn't be a level. Weight in a distant band can pull a mark far out, and the centre too.", "The shares of the highest filled and the lowest empty state are means over any states that are degenerate with them. Those within 0.3 eV can differ, since a flatter band nearby can outweigh that state.", "The rest of the states lies in shells that aren't named, such as most elements' outer s, or in no orbital, as between the atoms.", "The remaining notes are on the crystal's structure and ground state.", "In a crystal of molecules, the gap in r²SCAN+rVV10 was typically 35 to 45% narrower than by G₀W₀ in our tests."], "values": {"filled_shells": {"C 2p": {"electrons_per_atom": 2.7, "centre_eV": -4.79, "lower_mark_eV": -9.2, "upper_mark_eV": -1.2}, "H 1s": {"electrons_per_atom": 0.7, "centre_eV": -5.05, "lower_mark_eV": -9.8, "upper_mark_eV": -2.5}, "O 2p": {"electrons_per_atom": 4.5, "centre_eV": -3.95, "lower_mark_eV": -8.1, "upper_mark_eV": -1.2}, "N 2p": {"electrons_per_atom": 3.5, "centre_eV": -3.46, "lower_mark_eV": -8.9, "upper_mark_eV": -0.7}, "Cl 3p": {"electrons_per_atom": 5.1, "centre_eV": -3.11, "lower_mark_eV": -6.5, "upper_mark_eV": -1.6}}, "shares_within_0.3_eV_of_the_valence_band_top_percent": {"C 2p": 83, "N 2p": 7, "Cl 3p": 5, "H 1s": 3, "O 2p": 1, "the rest": 1}, "shares_within_0.3_eV_of_the_conduction_band_bottom_percent": {"C 2p": 78, "N 2p": 14, "O 2p": 4, "Cl 3p": 1, "H 1s": 1, "the rest": 4}, "shares_of_the_highest_filled_state_percent": {"C 2p": 82, "N 2p": 8, "Cl 3p": 7, "H 1s": 2, "the rest": 1}, "shares_of_the_lowest_empty_state_percent": {"C 2p": 80, "N 2p": 13, "O 2p": 3, "the rest": 4}}, "structure": {"cell": {"a": 5.925, "b": 7.167, "c": 13.072, "alpha": 96.8, "beta": 90.3, "gamma": 95.97}, "sites": [["C", "2i", 0.0217, 0.3499, 0.2151], ["C", "2i", 0.0828, 0.295, 0.0321], ["C", "2i", 0.0878, 0.8652, 0.1609], ["C", "2i", 0.1099, 0.4077, 0.3222], ["C", "2i", 0.1378, 0.2232, 0.8484], ["C", "2i", 0.1451, 0.791, 0.9793], ["C", "2i", 0.1612, 0.3672, 0.1322], ["C", "2i", 0.2038, 0.7324, 0.8067], ["C", "2i", 0.2202, 0.3007, 0.9444], ["C", "2i", 0.227, 0.8726, 0.0776], ["C", "2i", 0.2461, 0.8697, 0.4472], ["C", "2i", 0.2795, 0.2296, 0.7542], ["C", "2i", 0.2967, 0.6668, 0.4338], ["H", "2i", 0.0645, 0.8776, 0.4382], ["H", "2i", 0.15, 0.9307, 0.2362], ["H", "2i", 0.2282, 0.3363, 0.708], ["H", "2i", 0.2121, 0.5869, 0.4909], ["H", "2i", 0.2564, 0.0945, 0.7051], ["H", "2i", 0.2968, 0.9343, 0.5247], ["H", "2i", 0.3348, 0.4307, 0.1445], ["H", "2i", 0.3362, 0.9514, 0.3918], ["H", "2i", 0.3947, 0.3641, 0.9544], ["H", "2i", 0.3974, 0.9453, 0.0849], ["H", "2i", 0.4596, 0.2638, 0.7734], ["H", "2i", 0.4785, 0.6521, 0.4361], ["O", "2i", 0.0929, 0.3058, 0.39], ["O", "2i", 0.2109, 0.5844, 0.332], ["N", "2i", 0.2857, 0.7977, 0.8974], ["Cl", "2i", 0.3973, 0.7377, 0.7058]], "relaxed_in": "r²SCAN+rVV10", "starting_structure": "a measured one from the Crystallography Open Database"}, "ground_state": {"method": "r²SCAN+rVV10", "program": "our DFT code", "energy_above_hull_meV_per_atom": 226, "magnetic_order": "none"}, "notes_on_the_results": {"notes": ["The remaining notes are on the crystal's structure and ground state.", "Its volume ends 6% smaller than in the measured structure from which it began. The calculation leaves out thermal and zero-point expansion."]}, "run_times": {"this_property": ["Our DFT code, r²SCAN+rVV10 single point with density of states (58 atoms, 60 k-points, 400-point k-mesh for the density of states): 5.0 min on 16 vCPUs (Intel Xeon)."]}}